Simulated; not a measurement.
{"formula": "PbMoO4", "space_group": "I4_1/a", "property": "the electronic and static permittivities, Born charges and optical vibrations at Γ", "method": {"name": "the dielectric response, starting from the crystal as relaxed in r²SCANh", "program": "our DFT code", "run_in": "r²SCANh", "by_quantity": ["birefringence: r²SCANh, of the electrons alone, at long wavelengths; in size", "refractive index: r²SCANh, of the electrons alone, at long wavelengths"], "in_general": "Perturbation theory gives the electronic permittivity and, except in most magnets, the Born charges. Where it can't take the ground state's functional, another stands in. Harmonic vibrations give the ions' part. Against measurements, r²SCAN's electronic permittivity was typically 5% off (HSE06's 2%), at worst 31% high or 66% low, and the top frequency 3%. Across 120 crystals, r²SCAN's static permittivity was typically 4% off below 20, and 21% above. Our DFT code gives the electrons' response and force constants. A repeat uses VASP. Our own scripts take slopes where runs give only forces or Berry phases, impose symmetry and sum rules, find the modes, and apply Gonze and Lee's formulas.", "caveats": ["Our DFT code calculated the response to a field and the vibrations at Γ by perturbation theory in r²SCANh, for the relaxed crystal. The force constants come from a coarser k-mesh than usual, and are corrected by the change that r²SCAN shows between the two. The field's k-mesh was a little too coarse. So the response is corrected by two thirds of the change that r²SCAN shows from that mesh to a converged one, since HSE06's electronic permittivity changed by about that share in our tests."]}, "values": {"electronic_permittivity": 4.67, "static_permittivity": 29.8, "refractive_index": 2.161, "birefringence": 0.079, "lowest_optical_vibration_at_Γ_in_cm⁻¹": 59, "highest_vibration_at_Γ_without_the_longitudinal_shift_in_cm⁻¹": 906, "highest_vibration_at_Γ_with_the_longitudinal_shift_in_cm⁻¹": 913}, "structure": {"origin_choice": 2, "cell": {"a": 5.447, "c": 12.047}, "sites": [["Pb", "4a", 0, 0.25, 0.125], ["Mo", "4b", 0, 0.25, 0.625], ["O", "16f", 0.1376, 0.017, 0.706]], "relaxed_in": "r²SCANh", "starting_structure": "a measured one from the Crystallography Open Database"}, "notes_on_the_results": {"notes": ["Our DFT code calculated the response to a field and the vibrations at Γ by perturbation theory in r²SCANh, for the relaxed crystal. The force constants come from a coarser k-mesh than usual, and are corrected by the change that r²SCAN shows between the two. The field's k-mesh was a little too coarse. So the response is corrected by two thirds of the change that r²SCAN shows from that mesh to a converged one, since HSE06's electronic permittivity changed by about that share in our tests. Uncorrected, its mean is 4.58.", "Electronic permittivity ε∞, with the ions held: 4.78 in the plane of a and b and 4.44 along c, with a mean of 4.67. Well below the gap and above the vibrations, the mean gives a refractive index of 2.161, and the birefringence is 0.079, with the lower index for a field along c.", "Born charges in e, as means over directions: Pb +3.92, Mo +5.02, O −2.24 (principal values −4.24, −1.60 and −0.86).", "Static permittivity, with the ions free and the cell held: 29.2 in the plane of a and b and 31.1 along c, with a mean of 29.8. Of the 25.2 that the ions add to the mean, 14.1 comes from the vibration at 79 cm⁻¹ (kinetic energy 36% O, 35% Pb and 29% Mo) and 8.00 from that at 65 cm⁻¹ (43% Pb, 35% Mo and 22% O). The polar vibrations' mean frequency, weighted by what each adds and taken over inverse squares, is 77 cm⁻¹.", "Optical vibrations at Γ, without the longitudinal shift, run from 59 to 906 cm⁻¹, and number 33. The lowest one's kinetic energy is 96% Pb, and the highest one's 100% O. With the field that a long polar wave brings, the highest frequency in any direction is 913 cm⁻¹, and that vibration's kinetic energy is 79% O and 21% Mo."]}, "run_times": {"this_calculation": ["Our DFT code, r²SCANh DFPT Γ-point phonons with their ground state (12 atoms, 3×3×3 k-mesh): 13 min on 16 vCPUs (Intel Xeon).", "Our DFT code, r²SCAN DFPT Γ-point phonons with their ground state, 2 runs (12 atoms): 41 s (3×3×3 k-mesh) and 88 s (75 k-points) on 16 vCPUs (Intel Xeon).", "Our DFT code, r²SCANh single point (12 atoms, 16 k-points): 11 s on 16 vCPUs (Intel Xeon).", "Our DFT code, r²SCANh DFPT permittivity and Born charges with their ground state (12 atoms, 16 k-points): 4.4 min on 16 vCPUs (Intel Xeon).", "Our DFT code, r²SCAN DFPT permittivity and Born charges with their ground state (12 atoms, 16 k-points): 24 s on 4 vCPUs (AMD EPYC).", "Our DFT code, r²SCAN DFPT permittivity and Born charges with their ground state (12 atoms, 75 k-points, 144-point k-mesh for the field's response in a reduced basis): 2.2 min on 16 vCPUs (AMD EPYC).", "Together these used 5.7 vCPU-hours."]}}